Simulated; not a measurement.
{"formula": "Ce2Pt4BeSi3", "space_group": "P-4m2", "property": "plasma frequency and Fermi velocity", "method": {"name": "r²SCAN", "program": "The DFT code and BoltzTraP2 26.3.1", "known_error": "In our tests on 28 metals, its plasma frequencies missed the measured ones by 13% in the median and were mostly too high, most of all in the magnets Fe and FeSn, at 1.7 and 2.6 times the measured."}, "notes": ["BoltzTraP2 interpolated the bands from 1855 irreducible k-points. The sums over the Fermi surface are at 300 K, without spin–orbit coupling, averaged over magnetic domains. The plasma frequency is Drude's, unscreened. All electrons are taken to have one mean free path λ, which isn't calculated. Correlations that make electrons heavier are left out.", "These are the figures of the magnetic order that is given, and can change much with that order.", "Where Ce's 4f states lie at the Fermi level, their correlation can make the real velocity and plasma frequency far lower.", "The remaining notes are on the crystal's structure and ground state.", "r²SCAN leaves the 4f electron of trivalent Ce at the Fermi level, which can make an insulator a metal. A partly filled 4f shell has several states in r²SCAN, and a calculation can end in one that is up to 0.1 eV per atom above the lowest.", "r²SCAN can give a metal moments that are too large, or that the real one lacks, and can choose the wrong order."], "structure": {"cell": {"a": 4.213, "c": 9.813}, "sites": [["Ce", "2g", 0, 0.5, 0.2597], ["Pt", "1a", 0, 0, 0], ["Pt", "1b", 0.5, 0.5, 0], ["Pt", "2g", 0, 0.5, 0.6215], ["Be", "1c", 0.5, 0.5, 0.5], ["Si", "1d", 0, 0, 0.5], ["Si", "2g", 0, 0.5, 0.8672]], "relaxed_in": "r²SCAN", "starting_structure": "a calculated one from the Alexandria database"}, "values": {"plasma_frequency_eV": 2.93, "rms_fermi_velocity_1e5_m_per_s": 2.87, "resistivity_times_mean_free_path_1e-16_ohm_m2": 18.4, "lowest_plasma_frequency_eV": 1.4, "highest_plasma_frequency_eV": 3.45, "resistivity_times_mean_free_path_along_best_axis_1e-16_ohm_m2": 13.7, "resistivity_times_mean_free_path_along_worst_axis_1e-16_ohm_m2": 58.7}, "ground_state": {"method": "r²SCAN", "program": "dft", "energy_above_hull_meV_per_atom": 4, "magnetic_order": "antiferromagnetic"}, "notes_on_the_results": {"notes": ["The plasma frequency is 3.45 eV in the ab plane and 1.40 along c, with a root mean square of 2.93. On their own k-mesh, these sums have 0.69 states per eV and atom at the Fermi level.", "The resistivity times λ is 13.7 × 10⁻¹⁶ Ω m² in the ab plane and 58.7 along c, with a harmonic mean of 18.4."]}, "run_times": {"this_property": ["r²SCAN single point with band energies, 14 runs (20 atoms, 288 k-points, spin-polarised): from 2.9 min (bands at 371 k-points) to 6.8 min (bands at 320 k-points) on 16 vCPUs (Intel Xeon), summing to 61 min.", "BoltzTraP2, band interpolation and Boltzmann transport, 5 runs (20 atoms, 26 bands): from 4 s (50 irreducible k-points) to 32 s (1,855 irreducible k-points) on 4 vCPUs (AMD EPYC), summing to 55 s.", "Together these used 16 vCPU-hours."]}}